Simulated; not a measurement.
{"formula": "ScTe4", "space_group": "P4/mcc", "property": "orbital make-up of the electronic states", "method": {"name": "r²SCAN+rVV10, with Löwdin's projections of the states", "program": "our DFT code", "known_error": "In our tests on 61 crystals, our DFT code and VASP agreed within 0.05 eV on a centre and 1 point on a share nine times in ten, but another choice of orbitals often changes a share by 10 to 60% of itself, and typically moves a centre by 0.1 eV, or by 0.3 for an early metal's d and 0.7 for a metal's p."}, "notes": ["Our DFT code projects the states on free atoms' orbitals, made orthogonal by Löwdin's method, and our own script averages over energy, so counts and shares are approximate.", "A shell's centre is the mean energy of the middle 80% of its filled states, over all its element's atoms, and its marks are the means around their 10% and 90% points. Its count includes its share of the bonds, so a formally empty shell has one too.", "Energies are from the Fermi level, and states are counted down to −17 eV. A shell may have gaps between its marks, so its centre is a mean and needn't be a level. Weight in a distant band can pull a mark far out, and the centre too.", "Densities of states are of both spins, and are converged to about 5%, except beside narrow peaks and in dips. Those at the Fermi level are averaged over about 0.1 eV, so beside a steep edge they take in its tail.", "The rest of the states lies in shells that aren't named, such as most elements' outer s, or in no orbital, as between the atoms. Most metals' empty p shells aren't projected on, so their neighbours' counts and shares take in part of that weight.", "The d shell of Sc is wide enough to take in part of the neighbours' states, so its weight in the filled states and at the Fermi level can be too high.", "These states are calculated without spin–orbit coupling, which would split Te 5p."], "values": {"filled_shells": {"Sc 3d": {"electrons_per_atom": 1.8, "centre_eV": -1.98, "lower_mark_eV": null, "upper_mark_eV": -0.6}, "Te 5s": {"electrons_per_atom": 1.9, "centre_eV": -10.96, "lower_mark_eV": -12.7, "upper_mark_eV": -7.2}, "Te 5p": {"electrons_per_atom": 4.2, "centre_eV": -2.57, "lower_mark_eV": -5.5, "upper_mark_eV": -0.8}}, "states_at_the_fermi_level_per_eV_per_atom": 0.36, "mean_states_per_eV_per_atom_in_ranges_from_the_fermi_level": {"−1.5 to 0 eV": 0.85, "−0.3 to 0 eV": 0.31, "0 to 0.3 eV": 0.3, "0 to 1.5 eV": 0.27}, "shares_at_the_fermi_level_percent": {"Te 5p": 76, "Sc 3d": 18, "Te 5s": 3, "the rest": 3}, "states_at_the_fermi_level_per_eV_per_atom_of_its_element": {"Sc 3d": 0.32, "Te 5s": 0.015, "Te 5p": 0.34}}, "structure": {"cell": {"a": 6.384, "c": 7.654}, "sites": [["Sc", "2a", 0, 0, 0.25], ["Te", "8m", 0.151, 0.3346, 0]], "relaxed_in": "r²SCAN+rVV10", "starting_structure": "a calculated one, made by putting other elements into a structure from the Materials Project or the Crystallography Open Database and relaxing it with the learned potential PET-OMat"}, "ground_state": {"method": "r²SCAN+rVV10", "program": "our DFT code", "energy_above_hull_meV_per_atom": 67, "magnetic_order": "none"}, "notes_on_the_results": {"notes": ["Part of Sc 3d lies far down, among the s bands, which pull its lower mark down to −7.4 eV, so that isn't given as a value.", "Within 1.5 eV of the Fermi level the density of states, per eV and atom and averaged over about 0.1 eV, is highest (1.31) at −1.15 eV. It stays above half of that from −2.28 to −0.53 eV, which reaches beyond those 1.5 eV. Within 1.5 eV of the Fermi level it is lowest (0.15) at +0.80 eV."]}, "run_times": {"this_property": ["Our DFT code, r²SCAN+rVV10 single point with density of states (10 atoms, 180 k-points, 1,089-point k-mesh for the density of states): 23 s on 16 vCPUs (AMD EPYC)."]}}